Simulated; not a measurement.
{"formula": "Cs2NaGdP2", "space_group": "Ibam", "property": "band gap", "method": {"name": "HSE06, without phonons or spin–orbit coupling", "program": "dft", "known_error": "In our tests on 150 semiconductors to which it gave 1 to 4 eV, HSE06 missed the measured gap by 0.3 eV on average, and was up to about 1 eV too narrow in ionic ones."}, "notes": ["The least direct gap is taken within one spin.", "HSE06's band edges were sought on its k-mesh, at points where the ground state's bands lie at or near their edges, and where its own levels pointed to a narrower gap. So a place that symmetry doesn't fix is usually taken from those bands, and is only rough.", "HSE06 with spin–orbit coupling isn't set up here for magnets.", "Coordinates of k are in the reciprocal axes of the conventional cell.", "The remaining notes are on the crystal's structure and ground state.", "r²SCAN+rVV10 can choose the wrong magnetic order, or give one to a crystal that really has none."], "caution": "The crystal's structure or ground state is in some doubt; see the notes after the results.", "structure": {"cell": {"a": 7.077, "b": 15.966, "c": 7.101}, "sites": [["Cs", "8j", 0.2053, 0.1839, 0], ["Na", "4a", 0, 0, 0.25], ["Gd", "4b", 0.5, 0, 0.25], ["P", "8j", 0.2237, 0.4107, 0]], "relaxed_in": "r²SCAN+rVV10", "starting_structure": "a calculated one, made by putting other elements into a structure from the Materials Project or the Crystallography Open Database and relaxing it with the learned potential PET-OMat"}, "values": {"band_gap_eV": 1.79, "gap_type": "indirect", "valence_top_at": "near k = (0.52, 0, 0)", "conduction_bottom_at": "Γ", "least_direct_gap_eV": 1.97, "least_direct_gap_at": "near k = (0.5, 0, 0)", "band_gap_with_spin_orbit_eV": null}, "ground_state": {"method": "r²SCAN+rVV10", "program": "dft", "energy_above_hull_meV_per_atom": 0, "band_gap_eV": 1.39, "magnetic_order": "ferromagnetic", "kind_of_order_is_decided_in_this_method": false}, "notes_on_the_results": {"notes": ["Both edges belong to the majority spin.", "The remaining notes are on the crystal's structure and ground state.", "The magnetic order is undecided, since the lowest states are too close to rank with confidence.", "The gap depends on the order: in r²SCAN+rVV10 and on the same k-points, another state, with opposed spins and no net moment, has a gap that is 0.16 eV wider."]}, "run_times": {"this_property": ["HSE06 single point with band energies (12 atoms, 16 k-points, bands at 4 k-points, spin-polarised): 56 s on 16 vCPUs (Intel Xeon).", "PBEsol+U single point (12 atoms, 9 k-points, spin-polarised): 16 s on 4 vCPUs (Intel Xeon).", "HSE06 single point (12 atoms, 16 k-points, spin-polarised): 23 s on 16 vCPUs (Intel Xeon).", "Together these used 22 vCPU-minutes."]}}